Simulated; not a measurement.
{"molecule": "RuH2Cl2", "what": "The cross section and rate for the ionisation of dichlorodihydridoruthenium by electrons, with its polarisability, in the gas", "formula": "H2Cl2Ru", "about": "Each species is calculated as one molecule in vacuum, in its lowest form found. Molecules are chosen to fill series, and some have never been made.", "series": ["The ions of MH2Cl2, in the gas", "The ions of RuCl2X2, in the gas", "The ions of RuHₙCl2, in the gas", "The ions of RuH₄₋ₙClₙ, in the gas", "The ions of RuH2Clₙ, in the gas"], "method": {"structure": "The lowest form found of the neutral, a triplet, from starts that the learned potential OrbMol-v2 proposed. It was relaxed in ωB97X-D3(BJ), in PySCF.", "cross_section": "The binary-encounter-Bethe (BEB) model of Kim and Rudd (Phys. Rev. A 50, 3954), a formula with no fitted constant, on the binding and kinetic energies of Hartree–Fock orbitals from PySCF 2.15.1. Those are in def2-TZVP. The level with the largest share (79%) of the orbital that ωB97X-D3(BJ)'s ion lacks is moved to ωB97M-V's vertical ionisation energy, as is any that lies above that, and the others keep Hartree–Fock's energies, which are often too deep. The rates depend strongly on those levels, so they're rougher than the peak. It's the total over all the ions that a collision gives, but leaves out excitation followed by autoionisation. Orbitals of like energies are listed together. Atoms beyond Ne have that basis uncontracted, and SBKJC core potentials, after Huo and Kim (Chem. Phys. Lett. 319, 576). Ionisation from those cores is left out.", "on_G₀W₀'s_levels": "The same sum, on ωB97X-D3(BJ)'s orbitals in that basis, with their binding energies from PySCF's G₀W₀ (density-fitted, by analytic continuation), and with no level moved. Each estimates a band of the photoelectron spectrum, without spin–orbit coupling, though beyond about 20 eV a real band often breaks up into satellites. Levels that DFT puts deeper than 40 eV only keep DFT's energies, and are marked so. A level's make-up is Löwdin's, in the free atoms' orbitals. Each spin has levels of its own, which only roughly stand for the ion's multiplets.", "dipole_and_polarisability": "ωB97M-V without its VV10 term, in PySCF, with all electrons in x2c-TZVPPall and diffuse functions. The polarisability is the electronic part alone, from the dipole in small static fields."}, "checks_against_measurements": ["On 1 measured peak cross section of a transition metal's compound, BEB on Hartree–Fock's levels is off by 0.30 Å² (2.0%), but that is too few to judge. BEB on G₀W₀'s levels is off by 9.7%.", "The rates, and the cross sections away from the peak, aren't checked.", "On 23 measured first photoelectron bands of transition metals' compounds (mostly closed shells), G₀W₀ is off by a mean of 0.25 eV (2.6%) and at most 0.7 eV, which passes the limit of 5% that was set beforehand. Their deeper levels aren't checked.", "On 16 measured polarisabilities (of hydrides, halides, three metallocenes and OsO4), ωB97M-V is off by a mean of 0.31 Å³ (3.6%), which passes the limit of 6% that was set beforehand, as do its trends. It had no case like this one, so this counts as unchecked."], "vertical_ionisation_energy_eV": {"ωB97M-V": 10.17, "PBE0-D3(BJ)": 9.94, "r²SCAN-D4": 9.74, "B2GP-PLYP-D3(BJ)": 9.97, "CCSD(T)": 10.07}, "Hartree–Fock_orbitals_[binding_eV,kinetic_eV,electrons]": [[11.9, 36.3, 2], [12.3, 27.8, 1], [12.4, 23.4, 1], [13.0, 24.5, 3], [13.0, 26.8, 1], [13.1, 22.7, 1], [13.3, 61.7, 1, "moved to the ionisation energy"], [13.4, 26.3, 1], [13.5, 22.8, 1], [15.0, 21.0, 1], [15.1, 68.9, 1], [15.2, 33.3, 1], [15.7, 33.0, 1], [16.2, 54.3, 1], [16.7, 40.8, 1], [17.4, 61.6, 2], [29.2, 15.9, 3], [29.7, 15.7, 1], [60.5, 60.2, 3], [65.5, 59.9, 2], [66.9, 60.4, 1], [88.5, 37.5, 1], [92.9, 37.3, 1]], "BEB_cross_section_Å²": {"12 eV": 0.0873, "15 eV": 1.21, "20 eV": 3.99, "30 eV": 7.72, "50 eV": 10.7, "70 eV": 11.3, "100 eV": 11.0, "200 eV": 8.81, "500 eV": 5.2, "1000 eV": 3.16}, "its_peak": {"eV": 74, "Å²": 11.3}, "BEB_rate_coefficient_for_Maxwellian_electrons_m³_per_s": {"kT = 2 eV": {"value": 1.6e-16, "with_the_methods'_highest_and_lowest_ionisation_energies": [1.6e-16, 1.8e-16]}, "kT = 3 eV": {"value": 1.7e-15, "with_the_methods'_highest_and_lowest_ionisation_energies": [1.7e-15, 1.8e-15]}, "kT = 5 eV": {"value": 1.3e-14, "with_the_methods'_highest_and_lowest_ionisation_energies": [1.3e-14, 1.4e-14]}, "kT = 10 eV": {"value": 7.6e-14, "with_the_methods'_highest_and_lowest_ionisation_energies": [7.6e-14, 7.6e-14]}}, "on_G₀W₀'s_levels": {"G₀W₀_levels_[binding_eV,kinetic_eV,electrons,make-up]": [[10.3, 49.1, 2, "63% Cl 3p, 36% Ru 4d"], [10.3, 60.3, 1, "85% Ru 4d"], [11.2, 60.7, 1, "83% Ru 4d"], [11.7, 23.6, 1, "95% Cl 3p"], [11.7, 28.5, 1, "82% Cl 3p"], [12.4, 25.8, 4, "92% Cl 3p"], [12.4, 29.6, 1, "82% Cl 3p"], [12.7, 28.3, 1, "78% Cl 3p, 21% Ru 4d"], [13.1, 22.9, 2, "54% H 1s, 22% Cl 3p"], [13.4, 42.2, 1, "57% Ru 4d, 40% H 1s"], [13.9, 46.2, 3, "63% Ru 4d, 25% Cl 3p"], [14.5, 36.3, 1, "55% Cl 3p, 35% Ru 4d"], [14.9, 38.4, 1, "52% Cl 3p, 39% Ru 4d"], [24.7, 16.2, 2, "99% Cl 3s"], [25.2, 15.8, 2, "85% Cl 3s"], [54.4, 60.3, 3, "99% Ru 4p", "DFT's"], [55.8, 60.4, 2, "99% Ru 4p", "DFT's"], [56.9, 60.3, 1, "99% Ru 4p", "DFT's"], [78.8, 37.5, 2, "97% Ru 4s", "DFT's"]], "BEB_cross_section_Å²": {"12 eV": 0.286, "15 eV": 2.06, "20 eV": 5.4, "30 eV": 9.58, "50 eV": 12.7, "70 eV": 13.3, "100 eV": 12.8, "200 eV": 10.1, "500 eV": 5.92, "1000 eV": 3.58}, "its_peak": {"eV": 71, "Å²": 13.3}, "BEB_rate_coefficient_for_Maxwellian_electrons_m³_per_s": {"kT = 2 eV": 2.8e-16, "kT = 3 eV": 2.6e-15, "kT = 5 eV": 1.8e-14, "kT = 10 eV": 9.6e-14}, "agreement": "Its first level, at 10.28 eV, is 1% above ωB97M-V's vertical ionisation energy without its spin–orbit shift. Its peak is 17% above that on Hartree–Fock's levels, and its rate at kT = 3 eV is 52% above theirs."}, "in_ωB97M-V": {"dipole_moment_D": 0.41, "mean_polarisability_Å³": 10.6}, "atoms_in_ωB97X-D3(BJ)_Å": "Ru 0.000 0.000 0.000; H -0.566 1.311 -0.560; H -0.988 0.263 1.143; Cl 1.696 0.955 1.009; Cl -1.370 -1.284 -1.132", "run_times": ["ωB97X-D3(BJ) relaxations of a neutral species, with its vibrations, and its single points in four functionals and with spin–orbit coupling, and its ions at that structure, its Hartree–Fock orbitals and its dipole in small fields, in PySCF (5 atoms): 926 s on 4 vCPUs (Intel Xeon).", "ωB97X-D3(BJ) single points of a neutral and its cation, with the neutral's Hartree–Fock orbitals and G0W0 levels, in PySCF (5 atoms): 52 s on 4 vCPUs (Intel Xeon)."]}